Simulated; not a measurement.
{"formula": "Co5NiGa6", "space_group": "Cmmm", "property": "magnetocrystalline anisotropy and orbital moments", "method": {"name": "r²SCAN with spin–orbit coupling, in the projected form, by second variation, summed by tetrahedra", "program": "dft", "known_error": "On 20 ferromagnetic metals in our tests, given their measured structures and orders, it had the measured easy direction for 16 and the anisotropy constant within a factor of two for 10, but another order can reverse its sign. r²SCAN has no unique form for spins that can tilt. On 60 random magnets with small cells, in the DFT code but with smearing, older PAW data and coarser k-meshes, the spin–orbit part in its multicollinear form, which we trust less, differed from the projected form's by a median of 21%, and had the other sign for 6. In the projected form, second variation came within 10% of self-consistent runs for 56 of the 58 of those that had both."}, "notes": ["The anisotropy is for 0 K, and includes the dipolar energy. We haven't tested the orbital moments against measurements.", "The remaining notes are on the crystal's structure and ground state.", "r²SCAN puts the magnetic metals Cr, Fe and Co too low in energy beside many of their compounds, so one that has been made can seem unstable, most of all where that element is among its competing phases.", "r²SCAN can give a metal moments that are too large, or that the real one lacks, and can choose the wrong order."], "structure": {"cell": {"a": 4.085, "b": 12.262, "c": 5.638}, "sites": [["Co", "2a", 0, 0, 0], ["Co", "4i", 0, 0.3338, 0], ["Co", "4j", 0, 0.3359, 0.5], ["Ni", "2d", 0, 0, 0.5], ["Ga", "4l", 0, 0.5, 0.246], ["Ga", "8n", 0, 0.168, 0.2479]], "relaxed_in": "r²SCAN", "starting_structure": "a calculated one from the Alexandria database"}, "values": {"anisotropy_constant_MJ_per_m3": 0.086, "anisotropy_energy_meV_per_magnetic_atom": 0.015, "easy_axis": "c", "hard_axis": "a", "direction_is_clear_of_the_k_point_error": true, "orbital_moments_μB": {"spins along c": {"Co1": 0.036, "Co2": 0.025, "Co3": 0.04, "Ni": 0.01}, "spins along b": {"Co1": 0.043, "Co2": 0.028, "Co3": 0.043, "Ni": 0.002}}}, "ground_state": {"method": "r²SCAN", "program": "dft", "energy_above_hull_meV_per_atom": 9, "magnetic_order": "ferrimagnetic"}, "notes_on_the_results": {"notes": ["In the calculated order, spins are opposed in all of the Co2–Co3 pairs at 2.82 Å and in none of the Co1–Co2 pairs at 2.89 Å. An element's sites are numbered as they come in the structure. The real crystal's pattern can be another.", "Spin–orbit coupling is added to the collinear state by second variation. In r²SCAN the spin moments within atomic spheres are Co1 −1.08, Co2 −0.62, Co3 1.09, Ni 0.11 μB.", "The easiest direction is c. Spins along b cost 0.0152 meV per magnetic atom more, and along a, the hardest, 0.0228. The barrier between the first two is K = 0.086 MJ/m³, to within about 0.007 from the k-points and how they are summed.", "In meV per magnetic atom, the energy along b less that along c is made of +0.0212 from spin–orbit coupling in second variation with smearing, +0.0013 from removing the smearing and −0.0073 from the dipolar fields between the atoms (without a sample's shape). Half the change in each element's spin–orbit energy is Co +0.0031, Ni +0.0059, Ga +0.0119. That splits what two elements cause together equally between them, and would add up to the first part if second order were exact.", "Orbital moments are means over a site's atoms, projected on orthogonalised (Löwdin) atomic orbitals, in second variation, and positive where parallel to the atom's spin.", "The dipolar part is summed over the spin density of the run without spin–orbit coupling. It leaves out each atom's field on itself, taking an atom to be all the points that lie nearest to it. With touching spheres as the atoms, it would be −0.0068 meV per magnetic atom, in place of −0.0073.", "In its projected form, r²SCAN sees the spin density only along the direction that is being tested, so a tilt of the spins away from that direction has no exchange field.", "The finest k-mesh has 2,592 points. The directions' energies are summed on it by tetrahedra, which have no smearing but converge more slowly with the k-mesh. The density, the spin and orbital moments and the elements' shares have a Gaussian smearing of 0.1 eV. The PAW data and the cutoff, of 561 eV, are the defaults of the DFT code."]}, "run_times": {"this_property": ["r²SCAN single point (12 atoms, 324 k-points, spin-polarised): 28 s on 8 vCPUs (Intel Xeon).", "NumPy and SciPy, dipolar sum over the spin density: 4 s on 8 vCPUs (Intel Xeon).", "r²SCAN single point with force-theorem magnetic anisotropy, continued from the converged state (12 atoms, 324 k-points, 2,592-point k-mesh for the non-self-consistent bands, spin-polarised): 4.1 min on 8 vCPUs (Intel Xeon).", "Together these used 37 vCPU-minutes."]}}